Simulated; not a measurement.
{"material": "Pmmn Cu₃Ge(100) on Fm-3m ZrB₁₂(111)", "family": "joints between two conductors", "design": {"substrate": "ZrB12", "film": "Cu3Ge", "fit": 1}, "method": "One abrupt interface between two stoichiometric slabs in vacuum, at 0 K, with the film strained to the substrate. Indices are on the axes of each space group's standard setting. Each crystal was relaxed beforehand in r²SCAN+rVV10 in VASP. The learned potential PET-MAD ranked its faces and endings, and with D3 chose the arrangement, and but for magnetic metals and some other magnets set the film's thinning and inner displacements and each slab's far face, which DFT holds as they are. r²SCAN+rVV10 in our DFT code (PAW, 480 eV, dipole correction) relaxed up to 6 Å on each side of the interface, and the same atoms of each slab alone, for up to three pairs of endings. The values are those of the pair with the highest work of separation less the cost of its two cuts, which is the potential's less what the bare slabs gain in DFT.", "check_against_measurements": {"summary": "The works were compared with published values for 30 pairs. The 6 pairs of solid elements, whose values rest on estimated surface energies, were 0.27 J/m² off (root mean square), but the 24 of a metal on a carbide, nitride or boride, mostly measured as liquid drops and then raised by 28% (the median by which the solid metals' calculated surface energies exceed their liquids' measured surface tensions), were 1.3 J/m² too high on average, and their differences hardly beat predicting none (1.15 against 1.26 J/m²). The work functions of 41 faces, nearly all of elements, were 0.31 eV off, and 0.11 eV too low on average. Works between other compounds, and the distance, are unchecked. About a fifth of the library was added after this comparison: most of its magnets, ordered alloys and semimetals, every crystal of over 24 atoms, and those with Pr, Nd or a noble gas.", "properties": {"work of separation": {"bar": "missed, with an error in a change of 1.18 J/m², against a bar of 0.45 and 1.44 for predicting no change", "least_change_taken_as_resolved": "1.45 J/m²"}, "contact potential": {"bar": "missed, with an error in a change of 0.41 eV, against a bar of 0.30 and 0.82 for predicting no change", "least_change_taken_as_resolved": "0.45 eV"}}}, "warnings": ["Nothing tests how far the two crystals would react in time, or whether this interface could be grown. Other faces, endings or oxygen contents can give very different values."], "substrate": {"formula": "ZrB12", "space_group": "Fm-3m", "lattice_lengths_A": [7.388, 7.388, 7.388], "face": "(111)", "cells_in_the_ending": 1, "outer_planes_before_relaxing": "B₃, Zr at 0.7 Å, B₃ at 1.4 Å, B₆ at 2.8 Å", "on_the_relaxed_bare_face": "each element's outermost atom lies at a depth of 0.0 Å for B and 0.8 Å for Zr", "bare_work_function_eV": 5.38}, "film": {"formula": "Cu3Ge", "space_group": "Pmmn", "lattice_lengths_A": [4.158, 5.218, 4.519], "face": "(100)", "cells_in_the_ending": 1, "outer_planes_before_relaxing": "Cu₃Ge, Cu₃Ge at 2.1 Å", "on_the_relaxed_bare_face": "each element's outermost atom lies at a depth of 0.0 Å for Ge and 0.1 Å for Cu", "note": "The lattice lengths are the unstrained crystal's, and the bare levels the strained film's.", "bare_work_function_eV": 4.92}, "fit": "2 cells of Cu₃Ge(100) on 2 of ZrB₁₂(111), with [010] along [10-1], in 47.3 Å² and 126 atoms; the film is strained by +0.1% and +0.1% in the plane and +0.1% along its normal", "values": {"work_of_separation_J_per_m2": 3.28, "shortest_distance_across_A": 2.14, "contact_potential_eV": -0.46}, "standard_errors": {"work_of_separation_J_per_m2": 0.05, "contact_potential_eV": 0.03}, "definitions": {"work_of_separation_J_per_m2": "The energy to part the interface into two relaxed slabs, with the film still strained.", "shortest_distance_across_A": "The shortest distance between an atom of the substrate and one of the film.", "contact_potential_eV": "The film's work function less the substrate's, on the bare faces that join.", "standard_errors": "Rough allowances for tied endings, a field in a slab, charge in r²SCAN's bands or a semimetal's gap on the k-mesh. They aren't statistical, and leave out the method's own error."}, "search": ["the learned potential PET-MAD, with D3's dispersion, relaxed 32 placings of 2 pairs of endings, and has a work of separation of 3.42 J/m² for this one", "ZrB₁₂ ends, before relaxing and in one cell of its face, in B₃, Zr at 0.7 Å, B₃ at 1.4 Å, B₆ at 2.8 Å", "Cu₃Ge ends, before relaxing and in one cell of its face, in Cu₃Ge, Cu₃Ge at 2.1 Å"], "other_endings": ["in the same DFT with ZrB₁₂ ending in B₆, B₃ at 1.4 Å, Zr at 2.1 Å, B₃ at 2.8 Å, which ranks 0.01 J/m² behind: contact potential −0.52 eV and work of separation 3.19 J/m², with a bare work function of 5.45 eV for ZrB₁₂ and Cu–B nearest across (its joined cell's furthest atom, of Cu, moved 0.48 Å; less sure, for a rearranged bare slab)", "another pair of endings ties with the first, in this ranking or in the potential's alone, so its values could have come first"], "bonding": "shortest distance across 2.14 Å (Cu–B, the film's atom first); contacts within 1.17 times their covalent radii and 0.7 Å of both atoms' shortest: Cu–B 27.5 per nm² at 2.14–2.52 Å, Ge–B 4.2 per nm² at 2.25–2.26 Å", "structure": {"cell_A": [[5.224, 0.0, 0.0], [0.0, 9.049, 0.0], [0.0, 0.0, 38.4]], "symbols": "B B B B B B B B B Zr B B B B B B B B B B B B Zr B B B B B B B B B B B B Zr B B B B B B B B B B B B Zr B B B B B B B B B B B B Zr B B B B B B B B B B B B Zr B B B Cu Cu Cu Ge Cu Cu Cu Ge Cu Cu Cu Ge Cu Cu Cu Ge Cu Cu Cu Ge Cu Cu Cu Ge Cu Cu Cu Ge Cu Cu Cu Ge Cu Cu Cu Ge Cu Cu Cu Ge Cu Cu Cu Ge Cu Cu Cu Ge", "substrate_atoms": 78, "positions_from_the_learned_potential_A": [[3.26, 2.88, 7.62], [1.53, 2.79, 7.65], [4.1, 1.42, 7.66], [3.15, 9.01, 7.69], [0.62, 1.37, 7.36], [1.48, 8.94, 7.37], [4.38, 3.58, 8.96], [0.07, 2.0, 8.97], [0.88, 3.52, 9.08], [2.56, 1.49, 9.8], [3.51, 4.02, 10.37], [0.01, 1.03, 10.38], [1.74, 4.02, 10.42], [3.45, -0.0, 11.84], [1.77, -0.0, 11.84], [1.73, 2.99, 11.84], [0.89, 1.54, 11.84], [3.5, 2.99, 11.84], [4.34, 1.54, 11.84], [4.34, 0.51, 13.29], [2.61, 3.5, 13.29], [0.89, 0.51, 13.29], [0.0, 3.02, 13.97], [3.5, 1.0, 14.65], [2.61, 2.53, 14.65], [1.73, 1.0, 14.65], [0.84, 1.5, 16.11], [4.38, 1.5, 16.11], [4.34, 4.49, 16.1], [3.49, 3.03, 16.1], [0.88, 4.49, 16.09], [1.72, 3.03, 16.1], [1.73, 2.02, 17.57], [2.61, 0.48, 17.57], [3.49, 2.01, 17.57], [5.22, 9.0, 18.0], [0.9, 2.55, 18.94], [5.22, 4.03, 18.92], [4.33, 2.54, 18.94], [0.64, 7.41, 7.62], [4.14, 7.32, 7.65], [1.49, 5.95, 7.66], [0.54, 4.48, 7.69], [3.23, 5.9, 7.36], [4.09, 4.42, 7.37], [1.77, 8.1, 8.96], [2.68, 6.52, 8.97], [3.49, 8.04, 9.08], [5.17, 6.01, 9.8], [0.9, 8.55, 10.37], [2.63, 5.55, 10.38], [4.36, 8.55, 10.42], [0.84, 4.52, 11.84], [4.38, 4.52, 11.84], [4.34, 7.51, 11.84], [3.5, 6.06, 11.84], [0.89, 7.51, 11.84], [1.73, 6.06, 11.84], [1.73, 5.04, 13.29], [0.0, 8.03, 13.29], [3.5, 5.04, 13.29], [2.61, 7.54, 13.97], [0.89, 5.52, 14.65], [5.22, 7.05, 14.65], [4.34, 5.52, 14.65], [3.45, 6.03, 16.09], [1.77, 6.03, 16.09], [1.73, 9.02, 16.1], [0.88, 7.56, 16.09], [3.49, 9.02, 16.1], [4.33, 7.56, 16.09], [4.34, 6.54, 17.55], [5.22, 5.01, 17.55], [0.88, 6.54, 17.55], [2.6, 4.54, 18.02], [3.49, 7.03, 18.92], [2.61, 8.54, 18.94], [1.73, 7.03, 18.93], [5.22, 4.54, 30.91], [3.89, 2.28, 30.9], [1.32, 2.28, 30.9], [2.6, 4.52, 31.04], [2.6, 1.48, 28.83], [3.88, 3.79, 28.85], [1.32, 3.79, 28.85], [5.21, 1.57, 28.88], [5.21, 4.56, 26.8], [3.92, 2.29, 26.79], [1.29, 2.29, 26.79], [2.6, 4.51, 26.77], [2.6, 1.52, 24.72], [3.91, 3.78, 24.72], [1.3, 3.78, 24.72], [5.22, 1.56, 24.73], [5.22, 4.57, 22.67], [3.91, 2.3, 22.65], [1.3, 2.3, 22.65], [2.61, 4.54, 22.66], [2.6, 1.56, 20.38], [3.88, 3.81, 20.59], [1.34, 3.81, 20.6], [5.22, 1.46, 20.66], [5.22, 0.01, 30.91], [3.89, 6.8, 30.9], [1.32, 6.8, 30.9], [2.6, 9.04, 31.04], [2.6, 6.0, 28.83], [3.88, 8.31, 28.85], [1.32, 8.31, 28.85], [5.21, 6.09, 28.88], [5.21, 0.03, 26.8], [3.92, 6.82, 26.79], [1.29, 6.81, 26.79], [2.6, 9.03, 26.77], [2.61, 6.03, 24.72], [3.9, 8.3, 24.74], [1.3, 8.3, 24.74], [5.22, 6.08, 24.74], [5.22, 0.02, 22.7], [3.93, 6.82, 22.67], [1.29, 6.82, 22.68], [2.61, 0.0, 22.68], [2.61, 6.02, 20.6], [3.92, 8.36, 20.6], [1.3, 8.35, 20.6], [5.22, 6.08, 20.57]], "relaxed_positions_A": [[3.26, 2.88, 7.62], [1.53, 2.79, 7.65], [4.1, 1.42, 7.66], [3.15, 9.01, 7.69], [0.62, 1.37, 7.36], [1.48, 8.94, 7.37], [4.38, 3.58, 8.96], [0.07, 2.0, 8.97], [0.88, 3.52, 9.08], [2.56, 1.49, 9.8], [3.51, 4.02, 10.37], [0.01, 1.03, 10.38], [1.74, 4.02, 10.42], [3.45, 0.0, 11.84], [1.77, 0.0, 11.84], [1.73, 2.99, 11.84], [0.89, 1.54, 11.84], [3.5, 2.99, 11.84], [4.34, 1.54, 11.84], [4.34, 0.51, 13.29], [2.61, 3.5, 13.29], [0.89, 0.51, 13.29], [0.0, 3.02, 13.97], [3.5, 0.99, 14.66], [2.61, 2.52, 14.66], [1.72, 0.99, 14.66], [0.84, 1.5, 16.11], [4.38, 1.5, 16.12], [4.33, 4.49, 16.1], [3.5, 3.04, 16.1], [0.88, 4.49, 16.1], [1.72, 3.03, 16.1], [1.72, 2.02, 17.57], [2.61, 0.49, 17.57], [3.49, 2.02, 17.57], [5.22, 9.03, 18.04], [0.88, 2.55, 18.93], [5.22, 4.04, 18.93], [4.34, 2.55, 18.93], [0.64, 7.41, 7.62], [4.14, 7.32, 7.65], [1.49, 5.95, 7.66], [0.54, 4.48, 7.69], [3.23, 5.9, 7.36], [4.09, 4.42, 7.37], [1.77, 8.1, 8.96], [2.68, 6.52, 8.97], [3.49, 8.04, 9.08], [5.17, 6.01, 9.8], [0.9, 8.55, 10.37], [2.63, 5.55, 10.38], [4.36, 8.55, 10.42], [0.84, 4.52, 11.84], [4.38, 4.52, 11.84], [4.34, 7.51, 11.84], [3.5, 6.06, 11.84], [0.89, 7.51, 11.84], [1.73, 6.06, 11.84], [1.73, 5.04, 13.29], [0.0, 8.03, 13.29], [3.5, 5.04, 13.29], [2.61, 7.54, 13.97], [0.88, 5.52, 14.65], [5.22, 7.05, 14.65], [4.34, 5.51, 14.65], [3.45, 6.03, 16.1], [1.77, 6.03, 16.11], [1.72, 9.02, 16.1], [0.88, 7.56, 16.1], [3.49, 9.02, 16.1], [4.34, 7.56, 16.1], [4.34, 6.54, 17.56], [5.22, 5.01, 17.56], [0.88, 6.54, 17.56], [2.61, 4.51, 18.05], [3.47, 7.05, 18.91], [2.61, 8.56, 18.94], [1.74, 7.05, 18.91], [5.22, 4.52, 31.0], [3.9, 2.27, 30.98], [1.32, 2.27, 30.98], [2.61, 4.5, 31.13], [2.61, 1.47, 28.92], [3.89, 3.78, 28.93], [1.33, 3.78, 28.93], [5.22, 1.56, 28.97], [5.22, 4.55, 26.89], [3.92, 2.28, 26.88], [1.3, 2.28, 26.88], [2.61, 4.5, 26.85], [2.61, 1.52, 24.76], [3.91, 3.77, 24.78], [1.31, 3.77, 24.79], [5.22, 1.57, 24.8], [5.22, 4.56, 22.71], [3.92, 2.3, 22.69], [1.3, 2.3, 22.69], [2.61, 4.51, 22.69], [2.61, 1.55, 20.41], [3.88, 3.8, 20.62], [1.34, 3.8, 20.61], [5.22, 1.46, 20.69], [5.22, 0.0, 31.0], [3.9, 6.79, 30.98], [1.32, 6.79, 30.98], [2.61, 9.03, 31.13], [2.61, 5.99, 28.92], [3.89, 8.3, 28.93], [1.33, 8.3, 28.93], [5.22, 6.08, 28.97], [5.22, 0.02, 26.89], [3.92, 6.8, 26.88], [1.3, 6.8, 26.88], [2.61, 9.02, 26.85], [2.61, 6.03, 24.78], [3.9, 8.29, 24.81], [1.31, 8.29, 24.81], [5.22, 6.09, 24.8], [5.22, 0.0, 22.75], [3.92, 6.83, 22.72], [1.29, 6.83, 22.72], [2.61, -0.03, 22.71], [2.61, 6.03, 20.61], [3.92, 8.33, 20.62], [1.29, 8.33, 20.62], [5.22, 6.08, 20.63]], "largest_force_eV_per_A": 0.038}, "run_times": ["structure search with the learned potential PET-MAD and D3 (126 atoms): 251 s on 16 vCPUs (AMD EPYC).", "r²SCAN+rVV10 relaxation of a slab in our DFT code, 5 runs (48 to 126 atoms): 47 to 420 s each on 16 vCPUs (AMD EPYC, Intel Xeon).", "r²SCAN+rVV10 single point of a slab in our DFT code, 5 runs (48 to 126 atoms): 24 to 380 s each on 16 vCPUs (AMD EPYC, Intel Xeon)."]}